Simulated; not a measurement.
{"formula": "Sr2CaSe3", "space_group": "P-3m1", "property": "Seebeck coefficient against doping and temperature", "of": {"carriers": "electrons"}, "method": {"name": "Boltzmann equation at a constant relaxation time, on HSE06's bands with spin–orbit coupling, as our own script fitted them to its levels and r²SCAN's", "program": "The DFT code and BoltzTraP2 26.3.1", "known_error": "In our only tests with gaps over 1 eV in r²SCAN, on three oxides and TiCoSb, whose gaps reach 2.2 eV, it fell short of all 14 measured coefficients, typically by a third. Our checks add no k-points between the lines that a note describes, so a value can occasionally be off by several times what they show, above all where many bands cross near an edge, as in a supercell."}, "notes": ["Each mass is that of one parabolic band with as many electrons and the same conductivity or Seebeck coefficient.", "The values without an axis are for grains of all orientations side by side.", "While one sign of carrier conducts, the coefficient depends on how the relaxation time changes with energy, and not on its length. The second set of values has scattering in proportion to the density of states, which in doped crystals missed measurements by more, nearly always falling short, and sometimes had the wrong sign.", "The highest power factor is sought among the dopings of 10¹⁷ to 10²¹ per cm³ that give the coefficient the carriers' own sign, and leave the Fermi level within 0.5 eV of the gap.", "Doping only moves the Fermi level in the static crystal's bands, which is crude at 10²¹ per cm³. Phonon drag and polarons are left out, and whether the crystal can be so doped or so heated isn't calculated.", "The remaining notes are on the crystal's structure and ground state.", "The gap in r²SCAN+rVV10 is typically 20 to 30% too narrow, by our tests."], "structure": {"cell": {"a": 4.334, "c": 10.627}, "sites": [["Sr", "2d", "1/3", "2/3", 0.328], ["Ca", "1a", 0, 0, 0], ["Se", "1b", 0, 0, 0.5], ["Se", "2d", "1/3", "2/3", 0.8446]], "relaxed_in": "r²SCAN+rVV10", "starting_structure": "a calculated one from the Open Quantum Materials Database"}, "values": {"net_doping_per_cm3": [1e+18, 1e+19, 1e+20, 1e+21], "seebeck_coefficient_microvolt_per_K": {"300 K": [-487, -292, -118, -29], "600 K": [-577, -379, -191, -58], "900 K": [-630, -432, -239, -84]}, "seebeck_coefficient_with_scattering_by_density_of_states_microvolt_per_K": {"300 K": [-444, -250, -87, -17], "600 K": [-531, -334, -150, -35], "900 K": [-583, -385, -195, -54]}, "seebeck_coefficient_by_axis_microvolt_per_K": {"a": {"300 K": [-487, -292, -118, -29], "600 K": [-577, -380, -191, -58], "900 K": [-630, -432, -239, -84]}, "c": {"300 K": [-487, -292, -118, -29], "600 K": [-576, -379, -190, -58], "900 K": [-629, -431, -238, -83]}}, "conductivity_over_relaxation_time_1e18_per_ohm_m_s": {"300 K": [0.073, 0.73, 7.3, 67], "600 K": [0.072, 0.72, 7.1, 66], "900 K": [0.071, 0.7, 7.0, 66]}, "conductivity_over_relaxation_time_by_axis_1e18_per_ohm_m_s": {"a": {"300 K": [0.073, 0.73, 7.3, 67], "600 K": [0.072, 0.72, 7.1, 67], "900 K": [0.071, 0.71, 7.0, 66]}, "c": {"300 K": [0.074, 0.74, 7.3, 66], "600 K": [0.072, 0.72, 7.1, 66], "900 K": [0.07, 0.7, 7.0, 65]}}, "fermi_level_above_the_conduction_band_bottom_eV": {"300 K": [-0.08, -0.02, 0.07, 0.36], "600 K": [-0.22, -0.1, 0.05, 0.36], "900 K": [-0.38, -0.19, 0.0, 0.35]}, "conductivity_mass_in_electron_masses": {"300 K": [0.38, 0.38, 0.39, 0.42], "600 K": [0.39, 0.39, 0.4, 0.43], "900 K": [0.4, 0.4, 0.4, 0.43]}, "seebeck_mass_in_electron_masses": {"300 K": [0.95, 0.95, 0.95, 0.97], "600 K": [0.95, 0.95, 0.95, 0.98], "900 K": [0.96, 0.96, 0.96, 0.97]}, "highest_power_factor_over_relaxation_time_1e10_W_per_m_K2_s": {"300 K": 10, "600 K": 28, "900 K": 51}, "doping_at_that_power_factor_per_cm3": {"300 K": 8e+19, "600 K": 2e+20, "900 K": 4e+20}, "seebeck_coefficient_at_that_power_factor_microvolt_per_K": {"300 K": -133, "600 K": -131, "900 K": -134}, "gap_of_these_bands_eV": 2.86}, "ground_state": {"method": "r²SCAN+rVV10", "program": "dft", "energy_above_hull_meV_per_atom": 9, "magnetic_order": "none"}, "notes_on_the_results": {"notes": ["The bands are r²SCAN's, corrected by a fit to HSE06's own levels at 41 k-points. Near the edges the fit misses a point that is left out of it by about 4 meV, on average.", "The bands have a gap of 2.86 eV, against a gap of 2.44 eV in r²SCAN with spin–orbit coupling.", "Within 0.3 eV of their bottom, the conduction bands have minima at M (3 valleys). Valleys with a barrier of under 15 meV between them count as one. Where two bands cross, the interpolation can make the crossing look like a valley.", "The sums count the calculated bands' states within 1.2 eV of the band edges, with BoltzTraP2's limit on the Fermi function's argument (fd._FD_XMAX) set to 60. For the second set, our script finds the mean squared velocity at each energy in bins of 0.005 meV, on up to eight randomly shifted k-meshes.", "BoltzTraP2 interpolated the bands from 490 k-points that symmetry leaves distinct, and misses further points near the edges by about 1 meV. The crystal's lattice planes lie up to 10.6 Å apart, so each k-point near a band edge was put on a line of 12 across the zone, at right angles to those planes. As a check, the sums were repeated with lines of half as many, and with a Fourier series that is smoother from one line to the next, each time with other random shifts. That changes the given tables of Seebeck coefficients and conductivities by 3% or less, with a coefficient's size taken as at least 86 μV/K and at most 500."]}, "run_times": {"this_property": ["r²SCAN single point, 2 runs (6 atoms): 5 s (81 k-points) and 7 s (243 k-points) on 4 vCPUs (AMD EPYC).", "r²SCAN single point with band energies, 2 runs (6 atoms, 81 k-points): 6 s (bands at 11 k-points) and 12 s (bands at 58 k-points) on 4 vCPUs (AMD EPYC).", "r²SCAN+SOC single point with band energies, 3 runs (6 atoms, 81 k-points): from 9 s (bands at 31 k-points) to 20 s (bands at 96 k-points) on 16 vCPUs (AMD EPYC), summing to 47 s.", "r²SCAN+SOC single point with band energies, 3 runs (6 atoms, 81 k-points): from 12 s (bands at 4 k-points) to 14 s (bands at 8 k-points) on 4 vCPUs (AMD EPYC), summing to 39 s.", "Gaussian-process model of a hybrid's correction to the bands, 3 runs: 2 s each on 4 vCPUs (AMD EPYC), summing to 6 s.", "HSE06+SOC single point with band energies, 2 runs (6 atoms, 36 k-points, light settings): 77 s (bands at 19 k-points) and 88 s (bands at 15 k-points) on 16 vCPUs (AMD EPYC).", "r²SCAN+SOC single point with band energies, 2 runs (6 atoms, 81 k-points, bands at 144 k-points): 36 to 37 s each on 16 vCPUs (Intel Xeon).", "BoltzTraP2, band interpolation and Boltzmann transport, 3 runs (6 atoms, 8 bands): from 19 s (397 irreducible k-points) to 24 s (490 irreducible k-points) on 4 vCPUs (AMD EPYC), summing to 66 s.", "BoltzTraP2, band interpolation and search for valleys (6 atoms, 8 bands, 208 irreducible k-points): 5 s on 4 vCPUs (AMD EPYC).", "Together these used 86 vCPU-minutes."]}}